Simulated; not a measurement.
{"formula": "Cs4RbF5", "space_group": "I4/m", "property": "effective masses", "method": {"name": "r²SCAN without spin–orbit coupling or phonons, as the bare bands' conductivity masses, averaged over each edge's carriers at 300 K", "program": "The DFT code and BoltzTraP2 26.3.1", "known_error": "In our tests against HSE06 with spin–orbit coupling, r²SCAN's mean masses were 8% off for the electrons of 12 semiconductors and 13% off for the holes of nine, which were mostly too light."}, "notes": ["A carrier's mass is the harmonic mean over directions.", "The distance to the next band is the least at one k-point, among the states within 0.1 eV of the edge.", "Coordinates of k are in the reciprocal axes of the conventional cell.", "The remaining notes are on the crystal's structure and ground state.", "The gap of a halide in r²SCAN is typically 25 to 35% too narrow, by our tests."], "structure": {"cell": {"a": 9.39, "c": 5.946}, "sites": [["Cs", "8h", 0.2011, 0.4017, 0], ["Rb", "2a", 0, 0, 0], ["F", "2b", 0, 0, 0.5], ["F", "8h", 0.0958, 0.7124, 0]], "relaxed_in": "r²SCAN", "starting_structure": "a calculated one from the Alexandria database"}, "values": {"electron_mass_mₑ": 0.44, "electron_density_of_states_mass_mₑ": 0.43, "effective_density_of_conduction_states_at_300_K_per_cm3": 7.1e+18, "conduction_bottom_at": "Γ", "distance_to_the_next_conduction_band_eV": 1.06, "hole_mass_mₑ": 2.4, "hole_masses_by_direction_mₑ": {"in the ab plane": 5.7, "along c": 1.1}, "hole_density_of_states_mass_mₑ": 6.0, "effective_density_of_valence_states_at_300_K_per_cm3": 3.7e+20, "valence_top_at": "zone-boundary point k = (1, 0, 0)", "distance_to_the_next_valence_band_eV": 0.0}, "ground_state": {"method": "r²SCAN", "program": "dft", "energy_above_hull_meV_per_atom": 5, "magnetic_order": "none"}, "run_times": {"this_property": ["r²SCAN single point with band energies (10 atoms, 32 k-points, bands at 42 k-points): 23 s on 4 vCPUs (Intel Xeon).", "r²SCAN single point with band energies, 4 runs (10 atoms, 32 k-points): from 6 s to 10 s (both of those: bands at 320 k-points) on 16 vCPUs (AMD EPYC), summing to 31 s.", "BoltzTraP2, band interpolation and Boltzmann transport (10 atoms, 12 bands, 541 irreducible k-points): 12 s on 4 vCPUs (AMD EPYC).", "Together these used 11 vCPU-minutes."]}}